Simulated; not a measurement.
{"material": "amorphous Si₀.₆Ho₀.₄O₁.₈ on monolayer MoTe₂", "family": "amorphous insulators on monolayer channels", "design": {"channel": "MoTe2", "host": "Si", "guest": "Ho", "share": 0.4, "nitrogen": 0}, "what": "one periodic stack of amorphous Si₀.₆Ho₀.₄O₁.₈ and monolayer MoTe₂, with two interfaces", "formula": "Ho22Mo12H8O103Si33Te24", "method": "A stack is periodic, with one perfect trigonal prismatic sheet of 12 formula units between the two faces of a film of the insulator. The film was melted and quenched alone by the learned potential PET-MAD, with every mass set to 25 u, and four hydrogens on each face, which extra anions balance (two H₂O in an oxide). Restraints kept it within 21 Å, the anions apart, and each hydrogen on an anion near its face. That potential, with D3's dispersion, laid the sheet on the film and set the stack's height. Then r²SCAN+rVV10 relaxed its atoms for up to about eight steps at Γ, and r²SCAN at one other k-point lined up the sheet and the film's middle by the potentials at their atoms. The insulator's edges are medians over 6 cells of the glass alone, which PET-MAD quenched and r²SCAN relaxed. They are from PBE0 with 1/ε∞ of exact exchange, in one snapshot of PET-MAD's zero-point and 300 K vibrations. The sheet is cut from the 2H crystal, as r²SCAN+rVV10 relaxes that. Its edges are the free sheet's in HSE06, each moved as spin–orbit coupling moves r²SCAN's. The code is our DFT code, but for the crystal, the spin–orbit shifts and the glass's ε∞, which are VASP's.", "check_against_measurements": {"summary": "This method failed its check, against 20 barriers for holes by photoemission on MoS₂ and WS₂ of one or more layers. A change of insulator was 1.31 eV off (root mean square), where 0.5 was allowed and predicting no change gives 1.28. The values were 1.0 eV off, and the worst, one each of TiO₂ and ZnO, 2.5 eV. Three changes of channel on silica were 0.95 eV off, against 0.57. Six conduction edges by internal photoemission were from 0.4 eV too low to 1.4 eV too high. These figures are from before hydrogen was tethered to the anions in the melt. The channel's gap, which the barrier for electrons subtracts, is unchecked, as are the density, the permittivity and the bonds.", "properties": {}}, "known_limit": "Where our DFT code holds a lanthanide's 4f shell in the core, it uses pslibrary's PAW files with an added f projector. That projector was set by agreement with VASP, so a repeat in VASP isn't wholly independent.", "caveats": ["The barriers rest on the dipoles of the film's faces, which the potential and the assumed amount of hydrogen set, and the standard errors leave that out. The potential feels no long-range field, and nothing keeps a film unpolarised. So a stack's barriers are for the film's middle, between faces whose own can differ by 2 eV. An insulator that is grown on a sheet may meet it quite differently, and its screening of the sheet's gap isn't included.", "A stack has a gap if r²SCAN gives it over 0.3 eV at its one k-point. The others are averaged in, and the mean is unsound if they are the majority.", "The learned potential treated Ho as Y. DFT has Ho with its 4f shell in the core, so the edges leave out any 4f levels.", "By our own rule, a cell is partly crystallised if its cations' strongest Bragg peak is over half a perfect crystal's. Glassy ones have 0.15 to 0.4 of it, and some lie between.", "The hybrid's gaps of these glasses can miss those of real films by about 2 eV either way. Silica's is 9.9 eV against a measured 8.9 (Afanas'ev and Stesmans, 2000).", "The quick quench leaves defects in some films, such as molecules of water, or silicon with under four anions."], "against_photoemission": "This very pair wasn't compared. In the check's SiO₂ on multilayer MoTe₂, the insulator's conduction edge over the channel's valence edge is 0.28 eV below one group's measured value. This design may miss by another amount.", "this_stack": {"electron_barrier_ev": 2.268, "hole_barrier_ev": 4.072, "r2scan_gap_at_one_k_point_ev": 1.519}, "mean_of_all_stacks": {"electron_barrier_ev": 2.459, "hole_barrier_ev": 3.882, "percent_with_a_gap": 93.75}, "partly_crystallised": false, "strongest_bragg_peak_of_the_cations": 0.178, "closest_pair_across_without_hydrogen": {"atoms": "Te–O", "angstrom": 3.07}, "hydrogens_on_no_anion": 0, "oxygens_with_two_or_more_hydrogens": 0, "silicons_with_under_four_anions": 0, "quench_ps": 14.1, "structure_from_learned_potential": {"lattice_angstrom": [[12.271, 0.0, 0.0], [-6.135, 10.627, 0.0], [0.0, 0.0, 27.378]], "sites_fractional": [["Mo", 0.18, 0.6759, 0.0555], ["Te", 0.8482, 0.3406, 0.9911], ["Te", 0.8491, 0.342, 0.122], ["Mo", 0.3472, 0.0096, 0.0577], ["Te", 0.014, 0.6748, 0.9896], ["Te", 0.0146, 0.6749, 0.1218], ["Mo", 0.1798, 0.1733, 0.0566], ["Te", 0.8482, 0.8414, 0.9902], ["Te", 0.8467, 0.8403, 0.1214], ["Mo", 0.3491, 0.5066, 0.054], ["Te", 0.0141, 0.1732, 0.9903], ["Te", 0.0124, 0.1722, 0.122], ["Mo", 0.5135, 0.8413, 0.0557], ["Te", 0.1786, 0.5072, 0.9904], ["Te", 0.1838, 0.5081, 0.1189], ["Mo", 0.5142, 0.3404, 0.0563], ["Te", 0.1811, 0.0075, 0.9911], ["Te", 0.1787, 0.0073, 0.123], ["Mo", 0.681, 0.675, 0.0552], ["Te", 0.347, 0.3362, 0.9901], ["Te", 0.3473, 0.3417, 0.1214], ["Mo", 0.8472, 0.0074, 0.0559], ["Te", 0.515, 0.6763, 0.9891], ["Te", 0.5132, 0.673, 0.1202], ["Mo", 0.6813, 0.175, 0.0567], ["Te", 0.3474, 0.845, 0.9914], ["Te", 0.3467, 0.8403, 0.1217], ["Mo", 0.8492, 0.5086, 0.0559], ["Te", 0.5139, 0.1732, 0.9912], ["Te", 0.5153, 0.1758, 0.1228], ["Mo", 0.0143, 0.8407, 0.0562], ["Te", 0.681, 0.5066, 0.9903], ["Te", 0.682, 0.5095, 0.1206], ["Mo", 0.0133, 0.3389, 0.0561], ["Te", 0.6809, 0.0088, 0.9903], ["Te", 0.6798, 0.0065, 0.1216], ["O", 0.9718, 0.2224, 0.6645], ["Si", 0.6173, 0.1254, 0.5145], ["O", 0.0834, 0.2803, 0.533], ["O", 0.3025, 0.3257, 0.5033], ["O", 0.4168, 0.731, 0.3209], ["O", 0.4922, 0.4219, 0.4222], ["Ho", 0.9347, 0.3294, 0.7313], ["O", 0.9522, 0.4107, 0.5835], ["O", 0.9239, 0.5081, 0.4948], ["Si", 0.9804, 0.1258, 0.8393], ["Ho", 0.0679, 0.8225, 0.6458], ["O", 0.9016, 0.977, 0.8274], ["Ho", 0.6201, 0.2391, 0.6899], ["O", 0.4857, 0.9749, 0.7639], ["Ho", 0.2991, 0.1508, 0.6592], ["O", 0.0349, 0.6027, 0.3468], ["Si", 0.5713, 0.4359, 0.6203], ["O", 0.3755, 0.5981, 0.7241], ["Si", 0.4173, 0.8586, 0.3411], ["Si", 0.11, 0.4561, 0.2542], ["O", 0.3192, 0.2602, 0.3617], ["O", 0.8657, 0.6328, 0.4218], ["O", 0.1242, 0.4936, 0.727], ["O", 0.5441, 0.4295, 0.3279], ["O", 0.3185, 0.4638, 0.8912], ["Si", 0.8642, 0.9035, 0.5714], ["Si", 0.784, 0.1996, 0.8477], ["Ho", 0.7786, 0.3872, 0.5517], ["O", 0.7546, 0.4658, 0.8336], ["O", 0.5949, 0.8944, 0.6337], ["O", 0.2114, 0.0337, 0.3214], ["Si", 0.1312, 0.9539, 0.7533], ["Ho", 0.0921, 0.4996, 0.473], ["Ho", 0.4103, 0.7427, 0.5437], ["O", 0.6553, 0.391, 0.7448], ["O", 0.0846, 0.0747, 0.2492], ["O", 0.3906, 0.506, 0.3533], ["Si", 0.6256, 0.3915, 0.2932], ["O", 0.9801, 0.8923, 0.4299], ["O", 0.9696, 0.3671, 0.2731], ["O", 0.1385, 0.9123, 0.4981], ["O", 0.8942, 0.1764, 0.868], ["O", 0.1143, 0.5692, 0.2216], ["O", 0.6668, 0.9007, 0.4455], ["O", 0.249, 0.6505, 0.7929], ["O", 0.1254, 0.3437, 0.2247], ["O", 0.2394, 0.4382, 0.7986], ["O", 0.3302, 0.7955, 0.6065], ["Si", 0.6938, 0.819, 0.4871], ["Ho", 0.7834, 0.0119, 0.6769], ["Ho", 0.5044, 0.3647, 0.4938], ["O", 0.8227, 0.9172, 0.517], ["O", 0.4163, 0.1286, 0.7233], ["O", 0.7708, 0.4581, 0.3141], ["Ho", 0.4968, 0.6982, 0.6667], ["O", 0.1621, 0.2427, 0.7107], ["O", 0.5546, 0.0052, 0.5547], ["Si", 0.4369, 0.405, 0.3684], ["O", 0.1027, 0.1032, 0.4808], ["O", 0.8164, 0.7674, 0.3636], ["O", 0.0077, 0.8175, 0.7595], ["Si", 0.0557, 0.1284, 0.7453], ["O", 0.4381, 0.1289, 0.3658], ["O", 0.6767, 0.0729, 0.8223], ["O", 0.8643, 0.7121, 0.6625], ["O", 0.8455, 0.3178, 0.8082], ["O", 0.5215, 0.9124, 0.3843], ["Si", 0.2997, 0.1185, 0.3654], ["O", 0.2001, 0.2394, 0.6211], ["O", 0.7154, 0.1287, 0.7275], ["O", 0.9417, 0.5371, 0.7685], ["Ho", 0.814, 0.9615, 0.3708], ["O", 0.8799, 0.0187, 0.6043], ["Si", 0.3223, 0.5818, 0.3359], ["O", 0.3177, 0.7084, 0.8984], ["O", 0.2207, 0.562, 0.5385], ["O", 0.7061, 0.4411, 0.6166], ["Si", 0.9988, 0.2571, 0.4069], ["O", 0.9052, 0.1132, 0.4194], ["Si", 0.8511, 0.7593, 0.4195], ["O", 0.2661, 0.9828, 0.617], ["O", 0.7129, 0.7933, 0.6864], ["O", 0.7673, 0.2048, 0.5272], ["Si", 0.1546, 0.2514, 0.489], ["O", 0.4737, 0.9845, 0.3062], ["O", 0.5731, 0.2294, 0.5217], ["O", 0.2466, 0.9355, 0.7755], ["O", 0.12, 0.196, 0.8612], ["Si", 0.6356, 0.0157, 0.7674], ["O", 0.0098, 0.8357, 0.286], ["O", 0.1392, 0.0814, 0.7771], ["O", 0.5768, 0.7394, 0.5203], ["O", 0.7304, 0.6206, 0.771], ["O", 0.988, 0.0211, 0.3322], ["Si", 0.1631, 0.6694, 0.3806], ["Si", 0.0398, 0.8119, 0.537], ["O", 0.033, 0.637, 0.6735], ["Si", 0.0734, 0.9858, 0.295], ["O", 0.9367, 0.0081, 0.7208], ["O", 0.4325, 0.1203, 0.8211], ["Ho", 0.1358, 0.6998, 0.7446], ["Si", 0.2543, 0.5417, 0.758], ["O", 0.9983, 0.194, 0.7815], ["O", 0.7918, 0.0506, 0.3045], ["Si", 0.1258, 0.2859, 0.6577], ["O", 0.6869, 0.1879, 0.3446], ["Si", 0.8878, 0.471, 0.8215], ["Ho", 0.8792, 0.363, 0.3434], ["O", 0.5578, 0.239, 0.2855], ["O", 0.9943, 0.8922, 0.5739], ["O", 0.9491, 0.3566, 0.4193], ["Si", 0.334, 0.9075, 0.6387], ["O", 0.9978, 0.5154, 0.8607], ["O", 0.1292, 0.6671, 0.4367], ["O", 0.1448, 0.9902, 0.696], ["Ho", 0.1919, 0.5417, 0.8634], ["O", 0.5843, 0.0605, 0.4616], ["Ho", 0.8301, 0.5418, 0.7037], ["O", 0.7132, 0.2377, 0.8889], ["O", 0.2288, 0.5785, 0.379], ["Si", 0.6533, 0.4744, 0.792], ["O", 0.4913, 0.4236, 0.5718], ["O", 0.1706, 0.4247, 0.6362], ["Si", 0.5901, 0.0145, 0.6127], ["Si", 0.5395, 0.9177, 0.4428], ["O", 0.0821, 0.7383, 0.574], ["O", 0.9119, 0.7147, 0.5089], ["O", 0.8209, 0.3667, 0.6874], ["O", 0.2568, 0.8385, 0.6878], ["Si", 0.5431, 0.1335, 0.3268], ["O", 0.4831, 0.0261, 0.6453], ["Ho", 0.1178, 0.5738, 0.6096], ["O", 0.2311, 0.0526, 0.4175], ["Si", 0.74, 0.712, 0.6467], ["Si", 0.1151, 0.9911, 0.4553], ["O", 0.5164, 0.4246, 0.8158], ["Si", 0.3986, 0.041, 0.7697], ["O", 0.4148, 0.6122, 0.602], ["Ho", 0.9939, 0.1712, 0.2813], ["O", 0.7356, 0.737, 0.4534], ["Si", 0.853, 0.5827, 0.4789], ["O", 0.2715, 0.8066, 0.3581], ["O", 0.6709, 0.9097, 0.7541], ["O", 0.6099, 0.5727, 0.6496], ["O", 0.0221, 0.2776, 0.3488], ["O", 0.7542, 0.769, 0.5929], ["Ho", 0.9129, 0.2167, 0.5784], ["Ho", 0.2948, 0.4279, 0.5726], ["Ho", 0.8157, 0.8331, 0.7688], ["O", 0.6322, 0.4594, 0.2409], ["O", 0.7221, 0.1377, 0.6259], ["O", 0.4208, 0.816, 0.4713], ["O", 0.7119, 0.4899, 0.4981], ["Ho", 0.9051, 0.6682, 0.3248], ["O", 0.234, 0.5161, 0.2884], ["O", 0.49, 0.3131, 0.6547], ["O", 0.1296, 0.3172, 0.4408], ["Ho", 0.3147, 0.3354, 0.8358], ["H", 0.2088, 0.3592, 0.2174], ["H", 0.6689, 0.4382, 0.2141], ["H", 0.7372, 0.0863, 0.3104], ["H", 0.1928, 0.6474, 0.2219], ["H", 0.363, 0.7866, 0.8811], ["H", 0.7102, 0.3138, 0.8821], ["H", 0.3938, 0.5322, 0.9052], ["H", 0.506, 0.1344, 0.8389]]}, "structure_after_r2scan": {"lattice_angstrom": [[12.271, 0.0, 0.0], [-6.135, 10.627, 0.0], [0.0, 0.0, 27.378]], "sites_fractional": [["Mo", 0.2151, 0.6991, 0.0554], ["Te", 0.8825, 0.3615, 0.99], ["Te", 0.8826, 0.3618, 0.1223], ["Mo", 0.3831, 0.03, 0.0573], ["Te", 0.0489, 0.6957, 0.9888], ["Te", 0.0491, 0.697, 0.1216], ["Mo", 0.2135, 0.1949, 0.0555], ["Te", 0.882, 0.8615, 0.9886], ["Te", 0.8805, 0.8608, 0.1211], ["Mo", 0.3843, 0.5279, 0.0536], ["Te", 0.0478, 0.1941, 0.989], ["Te", 0.0456, 0.191, 0.1212], ["Mo", 0.5462, 0.8599, 0.0555], ["Te", 0.2107, 0.5277, 0.9911], ["Te", 0.2179, 0.5286, 0.1186], ["Mo", 0.5472, 0.3596, 0.0561], ["Te", 0.2158, 0.0281, 0.9907], ["Te", 0.2126, 0.0278, 0.1217], ["Mo", 0.7149, 0.6967, 0.0546], ["Te", 0.3821, 0.3578, 0.9895], ["Te", 0.3806, 0.362, 0.121], ["Mo", 0.8821, 0.0269, 0.0548], ["Te", 0.549, 0.6966, 0.9883], ["Te", 0.5477, 0.6933, 0.1205], ["Mo", 0.7152, 0.1974, 0.056], ["Te", 0.3826, 0.8662, 0.9906], ["Te", 0.3818, 0.8615, 0.1223], ["Mo", 0.8861, 0.5291, 0.0557], ["Te", 0.5472, 0.1941, 0.9907], ["Te", 0.5496, 0.1965, 0.1229], ["Mo", 0.0463, 0.86, 0.0552], ["Te", 0.716, 0.5269, 0.9904], ["Te", 0.7171, 0.5298, 0.1197], ["Mo", 0.0452, 0.3574, 0.056], ["Te", 0.714, 0.0293, 0.9903], ["Te", 0.7151, 0.0278, 0.1205], ["O", 0.9658, 0.2157, 0.6642], ["Si", 0.6112, 0.1211, 0.5158], ["O", 0.075, 0.2712, 0.5361], ["O", 0.2933, 0.3181, 0.5046], ["O", 0.4052, 0.7272, 0.3232], ["O", 0.4809, 0.4206, 0.4255], ["Ho", 0.9267, 0.324, 0.7298], ["O", 0.9456, 0.4076, 0.5837], ["O", 0.9162, 0.5028, 0.4953], ["Si", 0.9778, 0.1218, 0.8368], ["Ho", 0.0609, 0.8156, 0.6462], ["O", 0.8998, 0.9724, 0.8244], ["Ho", 0.6144, 0.2312, 0.69], ["O", 0.4831, 0.969, 0.7613], ["Ho", 0.2969, 0.145, 0.6572], ["O", 0.0248, 0.602, 0.3484], ["Si", 0.5668, 0.4322, 0.6195], ["O", 0.367, 0.5924, 0.7209], ["Si", 0.4073, 0.8561, 0.3425], ["Si", 0.0974, 0.449, 0.2563], ["O", 0.3115, 0.2577, 0.3645], ["O", 0.8563, 0.6267, 0.4224], ["O", 0.1158, 0.4878, 0.7241], ["O", 0.5375, 0.4268, 0.3321], ["O", 0.3206, 0.4781, 0.8866], ["Si", 0.8556, 0.8982, 0.5717], ["Si", 0.782, 0.1954, 0.8472], ["Ho", 0.7728, 0.3834, 0.5518], ["O", 0.7487, 0.46, 0.8304], ["O", 0.5891, 0.8882, 0.6348], ["O", 0.2061, 0.0338, 0.3223], ["Si", 0.1294, 0.948, 0.751], ["Ho", 0.0849, 0.4982, 0.4728], ["Ho", 0.3991, 0.7337, 0.5435], ["O", 0.6501, 0.3844, 0.7421], ["O", 0.0724, 0.0714, 0.2522], ["O", 0.3792, 0.502, 0.3552], ["Si", 0.6157, 0.3892, 0.2951], ["O", 0.9696, 0.8866, 0.4307], ["O", 0.9575, 0.3606, 0.2765], ["O", 0.129, 0.9068, 0.4987], ["O", 0.8913, 0.1699, 0.8661], ["O", 0.0969, 0.557, 0.2223], ["O", 0.6576, 0.8946, 0.4461], ["O", 0.2421, 0.6483, 0.7889], ["O", 0.1118, 0.3345, 0.229], ["O", 0.233, 0.4371, 0.7966], ["O", 0.3244, 0.7901, 0.6056], ["Si", 0.6836, 0.8121, 0.4877], ["Ho", 0.7778, 0.0059, 0.677], ["Ho", 0.4965, 0.3592, 0.4955], ["O", 0.8133, 0.9101, 0.5171], ["O", 0.411, 0.1233, 0.722], ["O", 0.7617, 0.454, 0.3155], ["Ho", 0.4928, 0.6917, 0.6653], ["O", 0.1565, 0.2359, 0.7099], ["O", 0.5487, 0.0, 0.5554], ["Si", 0.4279, 0.4032, 0.3712], ["O", 0.0916, 0.097, 0.4812], ["O", 0.8087, 0.7629, 0.3641], ["O", 0.0077, 0.8087, 0.7547], ["Si", 0.0492, 0.1201, 0.7437], ["O", 0.4304, 0.1262, 0.3682], ["O", 0.6712, 0.0698, 0.8217], ["O", 0.8583, 0.706, 0.6614], ["O", 0.8412, 0.3118, 0.8066], ["O", 0.5119, 0.9107, 0.3856], ["Si", 0.2921, 0.116, 0.3671], ["O", 0.1994, 0.2364, 0.6212], ["O", 0.7131, 0.1251, 0.7269], ["O", 0.932, 0.5257, 0.7644], ["Ho", 0.8112, 0.9592, 0.374], ["O", 0.8711, 0.0139, 0.6042], ["Si", 0.3104, 0.5778, 0.338], ["O", 0.299, 0.7238, 0.8934], ["O", 0.2125, 0.5546, 0.5382], ["O", 0.7051, 0.4465, 0.614], ["Si", 0.9904, 0.2548, 0.4087], ["O", 0.8954, 0.1116, 0.4221], ["Si", 0.8413, 0.7529, 0.42], ["O", 0.2601, 0.9774, 0.6155], ["O", 0.7081, 0.7888, 0.6863], ["O", 0.7611, 0.2011, 0.5289], ["Si", 0.1449, 0.2451, 0.4908], ["O", 0.4639, 0.9822, 0.3077], ["O", 0.567, 0.2253, 0.5235], ["O", 0.2443, 0.9298, 0.7737], ["O", 0.1197, 0.1953, 0.8564], ["Si", 0.6333, 0.0122, 0.7669], ["O", 0.0028, 0.8337, 0.2894], ["O", 0.1313, 0.0712, 0.7752], ["O", 0.5663, 0.7321, 0.5208], ["O", 0.727, 0.6146, 0.7674], ["O", 0.983, 0.02, 0.3357], ["Si", 0.153, 0.6677, 0.3821], ["Si", 0.0311, 0.8061, 0.5377], ["O", 0.0251, 0.6292, 0.6716], ["Si", 0.0662, 0.984, 0.2973], ["O", 0.9311, 0.9995, 0.7184], ["O", 0.4378, 0.1189, 0.8182], ["Ho", 0.1235, 0.6918, 0.7434], ["Si", 0.2461, 0.5376, 0.7552], ["O", 0.9897, 0.1863, 0.7786], ["O", 0.7832, 0.0462, 0.3095], ["Si", 0.1204, 0.279, 0.6573], ["O", 0.6783, 0.1855, 0.3461], ["Si", 0.8817, 0.4648, 0.8187], ["Ho", 0.8677, 0.3587, 0.3448], ["O", 0.5475, 0.2366, 0.2876], ["O", 0.9855, 0.8863, 0.5746], ["O", 0.9417, 0.3558, 0.4197], ["Si", 0.3264, 0.9011, 0.6377], ["O", 0.9958, 0.5157, 0.8561], ["O", 0.1194, 0.6658, 0.4384], ["O", 0.1429, 0.9871, 0.6938], ["Ho", 0.1921, 0.5529, 0.8615], ["O", 0.5796, 0.0574, 0.4627], ["Ho", 0.8228, 0.5333, 0.7006], ["O", 0.7191, 0.2363, 0.8902], ["O", 0.2176, 0.5756, 0.3815], ["Si", 0.648, 0.469, 0.7892], ["O", 0.4831, 0.4193, 0.5719], ["O", 0.1612, 0.4164, 0.6348], ["Si", 0.5836, 0.0075, 0.6134], ["Si", 0.5317, 0.9139, 0.4438], ["O", 0.0751, 0.7334, 0.5744], ["O", 0.9027, 0.7082, 0.5099], ["O", 0.8134, 0.3586, 0.6843], ["O", 0.2451, 0.8301, 0.6859], ["Si", 0.5341, 0.1311, 0.3284], ["O", 0.4757, 0.0189, 0.6454], ["Ho", 0.1116, 0.5668, 0.6102], ["O", 0.2213, 0.0473, 0.4184], ["Si", 0.7338, 0.7063, 0.6468], ["Si", 0.105, 0.9854, 0.456], ["O", 0.5106, 0.4203, 0.8124], ["Si", 0.3961, 0.0353, 0.768], ["O", 0.4051, 0.6057, 0.6016], ["Ho", 0.9811, 0.1651, 0.284], ["O", 0.7256, 0.7303, 0.4538], ["Si", 0.8445, 0.577, 0.4795], ["O", 0.2619, 0.8047, 0.36], ["O", 0.6717, 0.9081, 0.7537], ["O", 0.6019, 0.5673, 0.6498], ["O", 0.0158, 0.273, 0.3508], ["O", 0.7454, 0.7636, 0.5931], ["Ho", 0.9056, 0.2142, 0.5804], ["Ho", 0.2862, 0.4217, 0.5727], ["Ho", 0.8103, 0.8283, 0.7671], ["O", 0.6187, 0.459, 0.244], ["O", 0.7157, 0.1306, 0.6267], ["O", 0.4129, 0.8124, 0.4724], ["O", 0.7033, 0.4825, 0.4982], ["Ho", 0.895, 0.664, 0.3252], ["O", 0.221, 0.5138, 0.2908], ["O", 0.4904, 0.3052, 0.6524], ["O", 0.1193, 0.3146, 0.4438], ["Ho", 0.3123, 0.3433, 0.8354], ["H", 0.1923, 0.3479, 0.2181], ["H", 0.654, 0.4443, 0.2151], ["H", 0.7277, 0.0807, 0.3159], ["H", 0.1752, 0.6346, 0.2187], ["H", 0.3596, 0.807, 0.883], ["H", 0.703, 0.3042, 0.8831], ["H", 0.3849, 0.5276, 0.9101], ["H", 0.4899, 0.1071, 0.8413]]}, "definitions": "The barrier for holes is the channel's valence edge less the insulator's, and that for electrons is the insulator's conduction edge less the channel's. By our own rule, the glass's valence edge passes over one filled level for every 20 anions, which in oxides usually puts it 0.2 to 0.7 eV under the highest, and with nitrogen can put it further. Its conduction edge passes over up to as many empty levels that are spread over fewer than ten atoms.", "run_times": ["r²SCAN and HSE06 on the channel in our DFT code, 2 runs (3 to 12 atoms): 17 to 235 s each on 16 vCPUs (AMD EPYC, Intel Xeon).", "melt, quench and vibrations of the glass with PET-MAD, 6 runs (112 atoms): 2,403 to 2,603 s each on 4 vCPUs (AMD EPYC).", "r²SCAN relaxation of the glass in our DFT code, 6 runs (112 atoms): 119 to 552 s each on 16 vCPUs (AMD EPYC, Intel Xeon).", "levels of the glass in our DFT code, once with HSE06 and twice with dielectric-dependent PBE0, 6 runs (112 atoms): 223 to 451 s each on 16 vCPUs (AMD EPYC, Intel Xeon).", "melt and quench of the film with PET-MAD, 16 runs (166 atoms): 2,408 to 3,387 s each on 4 vCPUs (AMD EPYC).", "relaxation of the sheet on the film with PET-MAD and D3, 16 runs (202 atoms): 438 to 1,472 s each on 4 vCPUs (AMD EPYC).", "r²SCAN+rVV10 relaxation of the stack in our DFT code, 16 runs (202 atoms): 120 to 511 s each on 16 vCPUs (AMD EPYC, Intel Xeon)."]}